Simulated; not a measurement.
{"formula": "InP", "space_group": "P6_3mc", "property": "point defect", "of": {"defect": "C on P's site"}, "method": {"name": "HSE06 supercell at one k-point, with the atoms held where r²SCAN+rVV10 left them after a search in PBEsol, and corrected for its size", "program": "VASP 6.6.1, with our DFT code for the band gap and the permittivities, and pydefect 0.10.1 for the correction", "known_error": "Only two deep acceptors' levels were checked, which were 0.06 and 0.13 eV deeper than measured."}, "notes": ["Charges from +1 to −1 were calculated, in a supercell of 48 atoms whose images lie 10.8 Å apart. There, at one mean-value k-point, away from Γ, VASP relaxed eight defect structures with PBEsol, and then, with r²SCAN+rVV10, the best at each charge that the defect held. A relaxation stops, often at its first step in the second functional, once it is predicted to gain under 4 meV more in the first or 8 meV in the second, and that gain is counted. One that runs out of steps may have up to 50 meV left. The size correction (after Kumagai and Oba) uses a static permittivity of 11.8 to 12.5 by axis.", "Only the nearest neighbours are listed, so longer bonds may be left out.", "A shallow level's depth isn't the hybrid's own, since the model takes its mass and permittivity from the study in r²SCAN.", "The remaining notes are on the crystal's structure and ground state.", "The gap in r²SCAN+rVV10 is typically 20 to 30% too narrow, by our tests."], "caution": "Some of these results are doubtful; see the notes after them.", "values": {"host_band_gap_eV": 1.48, "stable_charges": [0, -1], "transition_levels": [{"charges": "0/-1", "above_valence_band_eV": 0.06, "below_conduction_band_eV": 1.42, "kind": "shallow acceptor"}]}, "measured": ["Measured on InP (phase not stated): defect level above the valence band 41.5 meV (for C, 4.2 K, acceptor, P site, photoluminescence).", "Measured on InP (F-43m): defect level above the valence band 41.3 meV (for C, acceptor, P site).", "Measured on InP (F-43m): defect level above the valence band 41 meV (for C, acceptor, P site).", "Measured on InP (F-43m): defect level above the valence band 43 meV (for C, acceptor, photoluminescence).", "Measured on InP (F-43m): defect level above the valence band 0.04 eV (for C, acceptor)."], "structure": {"cell": {"a": 4.155, "c": 6.82}, "sites": [["In", "2b", "1/3", "2/3", 0], ["P", "2b", "1/3", "2/3", 0.3745]], "relaxed_in": "r²SCAN+rVV10", "starting_structure": "a calculated one from the Open Quantum Materials Database"}, "ground_state": {"method": "r²SCAN+rVV10", "program": "our DFT code", "energy_above_hull_meV_per_atom": 0, "magnetic_order": "none"}, "notes_on_the_results": {"notes": ["VASP then ran HSE06 on two of the defect's structures and on the perfect cell, with the atoms held. Those are the states that were stable in r²SCAN or might become so, and the hybrid hasn't tested any other charge. The valence-band top is the perfect cell's highest level, moved by r²SCAN's step from its k-point to the true top, and the gap of 1.5 eV is HSE06's by our DFT code.", "As the Fermi level rises through the gap, the defect's charge goes from 0 to −1. (0/−1) is shallow: no deeper state of its hole was found, and a hydrogen-like model with a calculated band mass of 0.63 free-electron masses binds it by roughly 0.06 eV. No positive state was found to be stable in the gap.", "Counting from the valence-band top, the study from r²SCAN+rVV10's energies, in the same gap, has (0/−1) shallow, about 0.06 eV from the valence-band top by a hydrogen-like model.", "At a charge of −1, it has 4 In at 2.23 Å, where P had 4 In at 2.55 Å.", "In HSE06 some of the charge is in a band at a charge of 0, so that state is left out.", "These further numbers aren't settled. A state at a charge of 0 isn't counted, since some of the charge is in a band. If it is counted, then by HSE06's own states, at 0 and −1, (0/−1) lies 0.04 eV above the valence-band top. The energy of so spread a hole depends on the cell. At its one k-point, the perfect crystal's highest filled level lies 0.27 eV below the valence-band top, and the hole gains up to 0.11 eV by exchange with itself.", "Another form of this crystal is 5 meV per atom lower, so this one may be unstable to a distortion that this supercell can't hold."]}, "run_times": {"this_property": ["Our DFT code, r²SCAN single point, 2 runs (4 atoms): 5 s (144 k-points) and 6 s (486 k-points) on 4 vCPUs (AMD EPYC).", "Our DFT code, r²SCAN single point with band energies, 3 runs (4 atoms): from 6 s (245 k-points, bands at 4 k-points) to 9 s (144 k-points, bands at 3 k-points) on 4 vCPUs, summing to 23 s.", "Our DFT code, HSE06 single point (4 atoms, 196 k-points): 13 s on 16 vCPUs (AMD EPYC).", "Our DFT code, r²SCAN DFPT Γ-point phonons, permittivity and Born charges with their ground state (4 atoms, 320 k-points, 847-point k-mesh for the density and further k-points of its own for the field's response): 73 s on 4 vCPUs (AMD EPYC).", "pydefect, finite-size charge corrections, 8 runs: 2 to 3 s each on 4 vCPUs, summing to 17 s.", "Its runs, timed or not, include those on the perfect crystal, and the semilocal search for the defect's structures."]}}